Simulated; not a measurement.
{"formula": "Ni3RhB2", "space_group": "C2/m", "property": "orbital make-up of the electronic states", "method": {"name": "r²SCAN, with Löwdin's projections of the states", "program": "our DFT code", "known_error": "In our tests on 61 crystals, our DFT code and VASP agreed within 0.05 eV on a centre and 1 point on a share nine times in ten, but another choice of orbitals often changes a share by 10 to 60% of itself, and typically moves a centre by 0.1 eV, or by 0.3 for an early metal's d and 0.7 for a metal's p."}, "notes": ["Our DFT code projects the states on free atoms' orbitals, made orthogonal by Löwdin's method, and our own script averages over energy, so counts and shares are approximate.", "A shell's centre is the mean energy of the middle 80% of its filled states, over all its element's atoms, and its marks are the means around their 10% and 90% points. Its count includes its share of the bonds, so a formally empty shell has one too.", "Energies are from the Fermi level, and states are counted down to −12 eV, or −17 for B 2p. A shell may have gaps between its marks, so its centre is a mean and needn't be a level. Weight in a distant band can pull a mark far out, and the centre too.", "Densities of states are of both spins, and are converged to about 5%, except beside narrow peaks and in dips. Those at the Fermi level are averaged over about 0.1 eV, so beside a steep edge they take in its tail.", "The rest of the states lies in shells that aren't named, such as most elements' outer s, or in no orbital, as between the atoms. Most metals' empty p shells aren't projected on, so their neighbours' counts and shares take in part of that weight."], "structure": {"cell": {"a": 11.431, "b": 3.166, "c": 7.217, "beta": 112.77}, "sites": [["Ni", "4i", 0.0751, 0, 0.1718], ["Ni", "4i", 0.1769, 0, 0.5362], ["Ni", "4i", 0.2906, 0, 0.9052], ["Rh", "4i", 0.44, 0, 0.2907], ["B", "4i", 0.1181, 0, 0.9169], ["B", "4i", 0.3648, 0, 0.6492]], "relaxed_in": "r²SCAN", "starting_structure": "a calculated one from the Alexandria database"}, "values": {"filled_shells": {"Ni 3d": {"electrons_per_atom": 8.8, "centre_eV": -2.37, "lower_mark_eV": -4.7, "upper_mark_eV": -0.9}, "Rh 4d": {"electrons_per_atom": 8.3, "centre_eV": -2.99, "lower_mark_eV": -5.9, "upper_mark_eV": -0.8}, "B 2p": {"electrons_per_atom": 2.6, "centre_eV": -4.71, "lower_mark_eV": -6.6, "upper_mark_eV": -2.3}}, "states_at_the_fermi_level_per_eV_per_atom": 0.39, "mean_states_per_eV_per_atom_in_ranges_from_the_fermi_level": {"−1.5 to 0 eV": 1.18, "−0.3 to 0 eV": 0.49, "0 to 0.3 eV": 0.37, "0 to 1.5 eV": 0.31}, "shares_at_the_fermi_level_percent": {"Ni 3d": 51, "Rh 4d": 25, "B 2p": 8, "the rest": 15}, "states_at_the_fermi_level_per_eV_per_atom_of_its_element": {"Ni 3d": 0.4, "Rh 4d": 0.59, "B 2p": 0.098}}, "ground_state": {"method": "r²SCAN", "program": "our DFT code", "energy_above_hull_meV_per_atom": 58, "magnetic_order": "none"}, "notes_on_the_results": {"notes": ["Within 1.5 eV of the Fermi level the density of states, per eV and atom and averaged over about 0.1 eV, is highest (2.29) at the lower end of that range. Within 1.5 eV of the Fermi level it is lowest (0.26) at +0.80 eV."]}, "run_times": {"this_property": ["Our DFT code, r²SCAN single point with density of states (12 atoms, 864 k-points, 4,840-point k-mesh for the density of states): 80 s on 16 vCPUs (AMD EPYC)."]}}